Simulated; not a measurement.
{"formula": "Y2Co5Ga4", "space_group": "Fmmm", "property": "magnetic ground state among collinear orders", "method": {"name": "r²SCAN", "program": "dft", "known_error": "On metals of V to Ni other than oxides and halides in our tests, it told rightly whether a magnet has a net moment or is an antiferromagnet in 82 of 96, made strong magnets' net moments 14% too large on average, and gave moments to 13 of 22 that have no magnetic order. Its competing phases and elements may have used any of our builds. Put on one zero, their energies agreed within 0.13 meV per atom in nine of ten, but about one magnetic run in fifty ended in another state."}, "notes": ["The moments are spins alone, and a site's is that within a sphere whose radius is about 0.4 of its atom's shortest bond.", "A label such as Co1 counts that element's sites, in the structure's order.", "The polarisation is averaged over about 0.1 eV.", "Moments that are too large can reverse the polarisation's sign, as they do in iron.", "r²SCAN puts the magnetic metals Cr, Fe and Co too low in energy beside many of their compounds, so one that has been made can seem unstable, most of all where that element is among its competing phases.", "In our tests r²SCAN made most magnetic metals' net moments too large, a few by over half. A weak moment can be several times too large, and even a large one may not be real."], "caution": "Some of these results are doubtful; see the notes after them.", "structure": {"cell": {"a": 5.356, "b": 9.171, "c": 14.269}, "sites": [["Y", "8i", 0, 0, 0.3691], ["Co", "4a", 0, 0, 0], ["Co", "8e", 0.25, 0.25, 0], ["Co", "8f", 0.25, 0.25, 0.25], ["Ga", "16m", 0, 0.1526, 0.1316]], "relaxed_in": "r²SCAN", "starting_structure": "a calculated one from the Alexandria database"}, "values": {"magnetic_order": "ferromagnetic", "kind_of_order_is_decided_in_this_method": false, "net_moment_μB_per_formula_unit": 4.83, "magnetisation_T": 0.32, "site_moments_μB": {"Y": -0.15, "Co1": 1.01, "Co2": 1.57, "Co3": 1.07, "Ga": -0.04}, "spin_polarisation_at_fermi_level_percent": 33, "list_of_orders": [{"order": "parallel spins", "energy_meV_per_magnetic_atom": 0}, {"order": "spins opposed in all of the Co1–Co2 pairs at 2.66 Å, none of the Co3–Co3 pairs at 2.68 Å and none of the Co2–Co3 pairs at 3.56 Å", "energy_meV_per_magnetic_atom": 9.8}, {"order": "spins opposed in half of the Co1–Co2 pairs at 2.66 Å, none of the Co3–Co3 pairs at 2.68 Å and none of the Co2–Co3 pairs at 3.56 Å", "energy_meV_per_magnetic_atom": 10.3}]}, "ground_state": {"method": "r²SCAN", "program": "dft", "energy_above_hull_meV_per_atom": 145}, "notes_on_the_results": {"notes": ["By their coarse meshes of k-points, the list's energies can be several meV off.", "The magnetic order is undecided, since the lowest states are too close to rank with confidence. One of them has a net moment of 3.4 μB per formula unit, and the values are for another.", "This is the lowest state found from 16 collinear starts. The list's distances and energies, per Co, are from rougher runs with fewer k-points, on the structure relaxed from parallel spins. With the two compared states relaxed and with the full k-points, the best other state lies 3.3 meV per Co higher. The list leaves out further states, from +14.7 up."]}}